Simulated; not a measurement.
{"material": "amorphous SiO₂/largely crystalline HfO₂ with an oxide layer of 50% Ge and 50% Lu", "family": "dipole layers between amorphous silica and largely crystalline hafnia", "design": {"dopant": "Ge", "codopant": "Lu", "share": 50}, "added_cations_1e14_per_cm2": {"Ge": 3.63, "Lu": 3.63}, "method": "Learned potentials made this structure. NEP89 quenched the two films, and PET-MAD relaxed them, and then, with every mass set to 25 u, melted the middle of the stack at 5000 K, held it at 3200 K for 4.5 ps, cooled it to 1400 K in 9 ps and then to 100 K, and relaxed it. r²SCAN at 500 eV (PAW, Γ point, dipole correction) then relaxed it for up to 12 steps, towards 0.12 eV/Å. Atoms tagged 0 stayed where the potentials put them, and those tagged 2 moved as one body. The undoped stacks' and crystalline oxides' values were calculated beforehand in the DFT code, with the same PAW files. A threshold shift is the vacuum step of a blank, which is the same stack with a layer of HfO₂, less this stack's.", "check_against_measurements": "This method missed its check: for six elements, differences between mean shifts were 0.32 V off, where 0.25 was allowed and predicting no change gives 0.44. That supports a large change's direction, and not its size. The other quantities are unchecked. No measured shift was compared for Ge. No measured shift was compared for Lu.", "limits": "There is no silicon channel, gate metal or fixed charge, and the layer was put at the interface by hand. The potentials have no explicit long-range electrostatics. PET-MAD's energies favour large dipoles more than r²SCAN's do, so it probably exaggerates differences between layers. The slab's free faces can set its gap. The melt's height is fixed by an assumed volume for each oxide, which the added thickness mostly repeats.", "note": "This is one small glass. Its step scatters from glass to glass by 0.6 to 1.2 V, depending on the layer, so only the mean of many is a prediction. A state's shares are as the DFT code divides it among the atoms, and another division would give other shares.", "zero_of_the_shifts": "The blank only adds HfO₂ to HfO₂, which should shift nothing, yet its vacuum step lies 0.26 ± 0.05 V from that of the stack with no layer, for an unknown cause. So the zero of these shifts is unsure by about that much, and those from the blank were mostly more negative than the measured ones. This layer's mean shift is negative from the blank and positive from the stack with no layer, so the calculation doesn't show which way it moves a threshold.", "threshold_shift_of_all_cells_V": {"mean": -0.124, "standard_error": 0.075, "cells": 124, "mean_from_the_stack_with_no_layer": 0.142}, "r2SCAN": {"vacuum_step_hafnia_less_silica_eV": -1.689, "slab_gap_eV": 4.193, "highest_filled_state_shares": {"O": 0.92, "Si": 0.03, "Hf": 0.0, "Ge": 0.0, "Lu": 0.05}, "lowest_empty_state_shares": {"O": 0.48, "Si": 0.0, "Hf": 0.46, "Ge": 0.05, "Lu": 0.01}, "threshold_shift_V": 0.955, "largest_force_left_eV_per_angstrom": 0.104, "dopants": {"Ge": {"effective_coordination_number": 3.94, "oxygen_bond_angstrom": 1.75, "share_of_its_oxygens_on_Si": 0.2, "share_of_its_oxygens_on_Hf": 0.67}, "Lu": {"effective_coordination_number": 5.44, "oxygen_bond_angstrom": 2.222, "share_of_its_oxygens_on_Si": 0.26, "share_of_its_oxygens_on_Hf": 0.74}}, "Si_O_Si_bridges": 43, "oxygens_on_one_Si": 10, "O_O_bonds": 0}, "structure_from_the_learned_potentials": {"cell_angstrom": [10.5, 10.5, 29.0], "elements": "O O Si O O O O O O O Si O O O Si Si O O Si Si O O Si Si O O Si O Si Si O Si Si Si Si Si O Si Si O Si O Si O O O O O Si O O O O O O Si O O O O O O O Si O O Si O O O O O O Hf Hf Hf O O O Hf O O O O O Hf O O O Hf Hf Hf O O O Hf O O O O O Hf O O O O O O O Hf O O O O Hf O Hf O O Hf Hf O O O Hf O O O O O Hf O Hf Hf Hf Hf O Hf O O O Hf O Hf O O O Ge Ge Lu O O O O O Lu O Ge Lu O O O Ge Lu O O", "tags": "1010001011010010111101101000001110001111111110101111000010000010000101112211222121112211111212222121121221212212111112122111222222211112111222211111111111111111111111", "positions_angstrom": [[8.293, 8.84, 9.915], [10.096, 2.97, 6.028], [1.056, 9.302, 11.105], [10.276, 7.886, 8.151], [8.275, 9.634, 7.508], [0.673, 5.413, 7.27], [8.223, 4.557, 10.345], [6.567, 9.819, 5.363], [1.243, 6.148, 9.65], [1.042, 10.296, 12.403], [7.968, 6.648, 6.377], [0.755, 10.343, 15.135], [10.433, 0.871, 7.572], [6.603, 4.826, 8.369], [6.332, 7.206, 12.241], [10.237, 1.318, 6.018], [6.119, 6.386, 13.601], [4.852, 1.673, 15.188], [8.726, 8.915, 11.468], [2.336, 5.411, 10.64], [8.426, 7.992, 5.521], [4.455, 1.842, 10.871], [6.0, 2.447, 10.678], [3.906, 7.888, 7.927], [3.696, 6.313, 10.57], [9.047, 0.356, 5.393], [1.273, 0.52, 8.403], [5.052, 3.951, 6.547], [8.095, 9.594, 5.895], [8.754, 8.41, 8.459], [6.923, 1.868, 11.895], [3.87, 7.898, 10.82], [3.317, 2.468, 9.818], [2.573, 0.771, 5.863], [4.541, 2.48, 6.998], [5.128, 10.182, 6.028], [2.437, 8.49, 11.294], [8.525, 1.535, 11.941], [6.177, 9.281, 16.743], [5.216, 9.394, 15.45], [6.716, 5.075, 10.017], [5.019, 8.166, 11.928], [1.563, 9.767, 13.851], [2.736, 3.92, 10.138], [1.877, 5.351, 12.148], [2.347, 10.496, 7.299], [5.695, 4.042, 10.753], [4.578, 6.407, 7.778], [8.601, 3.151, 9.614], [9.35, 2.164, 10.67], [6.525, 6.475, 10.77], [8.706, 10.443, 11.978], [7.896, 7.128, 7.946], [5.435, 1.147, 6.71], [3.135, 2.264, 6.202], [9.962, 4.317, 6.99], [7.714, 8.079, 12.391], [4.354, 2.448, 8.605], [2.32, 7.533, 7.688], [6.473, 6.124, 6.02], [8.878, 5.3, 6.267], [1.109, 0.936, 5.183], [4.184, 8.556, 9.373], [0.96, 6.769, 8.163], [9.624, 3.639, 8.437], [4.681, 8.892, 6.913], [5.628, 5.337, 7.17], [2.006, 1.648, 9.323], [3.78, 10.468, 5.104], [10.259, 8.364, 11.43], [9.134, 2.192, 13.28], [0.911, 9.946, 9.613], [5.756, 5.68, 21.885], [7.011, 2.178, 23.467], [7.947, 3.793, 17.436], [5.966, 2.239, 19.721], [8.48, 5.682, 22.072], [5.757, 2.179, 21.885], [5.719, 0.43, 23.842], [9.578, 5.683, 15.635], [5.718, 7.435, 23.841], [9.78, 2.218, 17.952], [1.531, 8.145, 14.21], [9.781, 3.99, 20.304], [0.464, 3.931, 23.833], [9.596, 7.431, 22.36], [0.135, 7.545, 18.248], [2.227, 6.202, 19.399], [9.081, 3.605, 15.707], [3.474, 0.287, 18.659], [8.542, 0.515, 18.286], [7.013, 9.177, 23.467], [2.24, 9.196, 19.388], [3.232, 2.181, 22.081], [5.76, 9.176, 21.883], [9.594, 3.931, 22.359], [0.465, 0.43, 23.834], [6.942, 4.166, 19.245], [8.481, 9.18, 22.073], [4.63, 3.816, 20.287], [7.133, 0.467, 19.912], [4.344, 7.433, 22.371], [8.376, 9.037, 18.974], [8.161, 7.429, 23.89], [2.906, 3.931, 23.893], [7.46, 10.228, 16.761], [5.718, 3.933, 23.842], [1.057, 2.67, 14.863], [8.159, 3.931, 23.885], [1.756, 9.18, 23.467], [2.859, 7.618, 17.257], [0.464, 7.43, 23.834], [2.98, 0.182, 16.64], [10.476, 10.111, 17.713], [5.556, 5.544, 19.685], [4.549, 5.631, 17.981], [0.411, 2.46, 19.637], [0.507, 5.675, 21.877], [6.954, 7.08, 19.448], [1.758, 5.678, 23.465], [7.013, 5.681, 23.466], [1.91, 1.423, 18.799], [4.584, 0.488, 20.285], [0.998, 5.886, 16.133], [9.594, 0.432, 22.361], [3.229, 9.183, 22.081], [2.905, 0.431, 23.896], [3.23, 5.682, 22.079], [0.504, 2.179, 21.879], [8.161, 0.429, 23.888], [4.345, 0.432, 22.372], [9.899, 0.531, 20.133], [8.38, 7.243, 17.867], [0.097, 9.106, 19.612], [6.388, 9.068, 19.88], [4.346, 3.933, 22.37], [9.33, 7.622, 16.018], [2.664, 5.23, 17.258], [4.498, 7.587, 20.094], [0.506, 9.176, 21.879], [8.477, 2.18, 22.073], [1.758, 2.18, 23.465], [2.904, 7.431, 23.894], [0.254, 5.679, 19.593], [9.324, 5.372, 18.07], [6.008, 3.857, 16.372], [1.266, 4.09, 18.628], [10.088, 3.243, 14.235], [4.678, 2.758, 16.552], [0.818, 8.45, 16.401], [5.283, 9.502, 18.163], [7.132, 2.355, 9.413], [3.032, 3.296, 16.717], [6.587, 7.735, 16.802], [4.719, 1.874, 18.117], [1.096, 1.446, 16.584], [3.119, 10.287, 13.826], [4.04, 0.141, 15.21], [5.642, 6.024, 15.629], [7.663, 5.636, 16.452], [7.231, 2.044, 18.039], [9.773, 7.371, 20.368], [3.079, 7.656, 18.982], [1.928, 6.027, 14.048], [3.539, 5.61, 15.38], [10.231, 5.004, 13.86]]}, "structure_after_r2SCAN": {"cell_angstrom": [10.5, 10.5, 29.0], "elements": "O O Si O O O O O O O Si O O O Si Si O O Si Si O O Si Si O O Si O Si Si O Si Si Si Si Si O Si Si O Si O Si O O O O O Si O O O O O O Si O O O O O O O Si O O Si O O O O O O Hf Hf Hf O O O Hf O O O O O Hf O O O Hf Hf Hf O O O Hf O O O O O Hf O O O O O O O Hf O O O O Hf O Hf O O Hf Hf O O O Hf O O O O O Hf O Hf Hf Hf Hf O Hf O O O Hf O Hf O O O Ge Ge Lu O O O O O Lu O Ge Lu O O O Ge Lu O O", "tags": "1010001011010010111101101000001110001111111110101111000010000010000101112211222121112211111212222121121221212212111112122111222222211112111222211111111111111111111111", "positions_angstrom": [[8.35, 8.909, 9.918], [10.096, 2.97, 6.028], [1.061, 9.355, 11.063], [10.276, 7.886, 8.151], [8.275, 9.634, 7.508], [0.673, 5.413, 7.27], [8.222, 4.568, 10.345], [6.567, 9.819, 5.363], [1.234, 6.161, 9.655], [1.053, 10.529, 12.188], [7.968, 6.648, 6.377], [0.709, 10.792, 14.936], [10.433, 0.871, 7.572], [6.603, 4.826, 8.369], [6.338, 7.289, 12.174], [10.237, 1.318, 6.018], [6.12, 6.511, 13.55], [4.726, 2.241, 15.0], [8.747, 9.013, 11.479], [2.328, 5.42, 10.633], [8.426, 7.992, 5.521], [4.442, 1.867, 10.871], [5.982, 2.471, 10.668], [3.906, 7.888, 7.927], [3.68, 6.34, 10.57], [9.047, 0.356, 5.393], [1.273, 0.52, 8.403], [5.052, 3.951, 6.547], [8.095, 9.594, 5.895], [8.754, 8.41, 8.459], [6.901, 1.878, 11.876], [3.847, 7.926, 10.802], [3.307, 2.477, 9.814], [2.573, 0.771, 5.863], [4.541, 2.48, 6.998], [5.128, 10.182, 6.028], [2.419, 8.511, 11.316], [8.512, 1.617, 11.956], [6.097, 9.84, 16.562], [5.142, 9.951, 15.269], [6.718, 5.092, 10.012], [5.014, 8.229, 11.875], [1.538, 10.169, 13.691], [2.73, 3.937, 10.122], [1.859, 5.373, 12.142], [2.347, 10.496, 7.299], [5.696, 4.071, 10.76], [4.578, 6.407, 7.778], [8.588, 3.162, 9.602], [9.335, 2.178, 10.657], [6.539, 6.514, 10.735], [8.734, 10.525, 12.05], [7.896, 7.128, 7.946], [5.435, 1.147, 6.71], [3.135, 2.264, 6.202], [9.962, 4.317, 6.99], [7.708, 8.167, 12.357], [4.354, 2.448, 8.605], [2.32, 7.533, 7.688], [6.473, 6.124, 6.02], [8.878, 5.3, 6.267], [1.109, 0.936, 5.183], [4.16, 8.583, 9.362], [0.96, 6.769, 8.163], [9.624, 3.639, 8.437], [4.681, 8.892, 6.913], [5.628, 5.337, 7.17], [1.999, 1.641, 9.335], [3.78, 10.468, 5.104], [10.277, 8.442, 11.495], [9.051, 2.436, 13.247], [0.917, 9.898, 9.547], [5.623, 6.238, 21.713], [6.878, 2.736, 23.294], [7.853, 4.32, 17.315], [5.84, 2.781, 19.556], [8.346, 6.24, 21.9], [5.624, 2.737, 21.712], [5.586, 0.988, 23.669], [9.412, 6.181, 15.443], [5.584, 7.993, 23.669], [9.671, 2.763, 17.78], [1.507, 8.567, 14.094], [9.658, 4.534, 20.132], [0.331, 4.489, 23.661], [9.462, 7.989, 22.187], [0.005, 8.071, 18.082], [2.102, 6.756, 19.241], [8.858, 4.104, 15.519], [3.362, 0.82, 18.482], [8.423, 1.059, 18.12], [6.88, 9.735, 23.294], [2.121, 9.718, 19.202], [3.098, 2.74, 21.909], [5.626, 9.734, 21.711], [9.46, 4.489, 22.186], [0.332, 0.988, 23.662], [6.807, 4.712, 19.098], [8.348, 9.738, 21.901], [4.494, 4.368, 20.118], [7.021, 1.006, 19.76], [4.21, 7.992, 22.199], [8.261, 9.579, 18.797], [8.027, 7.987, 23.717], [2.772, 4.489, 23.721], [7.361, 10.813, 16.581], [5.584, 4.491, 23.67], [0.864, 3.182, 14.779], [8.025, 4.489, 23.713], [1.623, 9.738, 23.294], [2.727, 8.143, 17.07], [0.33, 7.989, 23.662], [2.909, 0.73, 16.465], [10.363, 10.636, 17.52], [5.436, 6.09, 19.522], [4.413, 6.199, 17.827], [0.305, 3.009, 19.459], [0.374, 6.233, 21.705], [6.833, 7.622, 19.277], [1.624, 6.236, 23.293], [6.879, 6.239, 23.294], [1.798, 1.946, 18.639], [4.463, 1.03, 20.114], [0.85, 6.345, 15.952], [9.461, 0.99, 22.188], [3.096, 9.741, 21.908], [2.772, 0.989, 23.724], [3.096, 6.24, 21.907], [0.371, 2.737, 21.707], [8.027, 0.987, 23.716], [4.212, 0.99, 22.2], [9.783, 1.076, 19.959], [8.274, 7.768, 17.706], [-0.018, 9.653, 19.428], [6.279, 9.621, 19.713], [4.212, 4.491, 22.197], [9.224, 8.112, 15.83], [2.52, 5.745, 17.1], [4.373, 8.145, 19.923], [0.373, 9.734, 21.706], [8.344, 2.738, 21.9], [1.625, 2.738, 23.293], [2.77, 7.989, 23.722], [0.135, 6.228, 19.432], [9.232, 5.896, 17.9], [5.882, 4.389, 16.281], [1.156, 4.634, 18.492], [9.894, 3.681, 14.089], [4.552, 3.29, 16.391], [0.71, 8.919, 16.219], [5.198, 10.047, 17.982], [7.112, 2.385, 9.4], [2.909, 3.824, 16.575], [6.516, 8.297, 16.62], [4.61, 2.397, 17.949], [0.967, 1.894, 16.424], [3.061, 10.762, 13.646], [3.961, 0.688, 15.026], [5.514, 6.506, 15.561], [7.543, 6.167, 16.356], [7.119, 2.586, 17.916], [9.652, 7.923, 20.198], [2.974, 8.187, 18.791], [1.811, 6.413, 13.884], [3.406, 6.107, 15.245], [10.046, 5.432, 13.67]]}, "run_times": ["melt and quench of 2 cells with the learned potential PET-MAD, 64 runs (166 atoms): 2,081 to 5,269 s each on 4 vCPUs (AMD EPYC, Intel Xeon).", "r²SCAN relaxation, 128 runs (166 atoms): 111 to 739 s each on 16 vCPUs (AMD EPYC, Intel Xeon).", "HSE06 single point, 4 runs (166 atoms): 415 to 2,049 s each on 16 vCPUs (AMD EPYC, Intel Xeon)."]}